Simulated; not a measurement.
{"formula": "CaPdAs2", "space_group": "Cmcm", "property": "electric field gradients and quadrupole couplings", "method": {"name": "r²SCAN", "program": "dft", "known_error": "In our tests on 74 crystals, 83 quadrupole couplings of various elements lay typically 10% from the measured ones, and within 25% four times in five, though small ones can be far off."}, "notes": ["The gradients are for atoms at rest. Vzz is the tensor's principal value of largest size. A coupling is the size of eQVzz/h, for the isotope's tabulated quadrupole moment Q (Stone, IAEA, INDC(NDS)-0833, 2021). A site's number counts its element's sites in the structure's order."], "caution": "Some of these results are doubtful; see the notes after them.", "values": {"sites": {"Ca": {"Vzz_1e21_V_per_m2": 0.73, "asymmetry": 0.64, "isotope": "43Ca", "quadrupole_coupling_size_MHz": 0.718, "highest_NQR_line_MHz": 0.147}, "Pd": {"Vzz_1e21_V_per_m2": null}, "As1": {"Vzz_1e21_V_per_m2": 21.4, "asymmetry": 0.24, "Vzz_axis": "along c", "isotope": "75As", "quadrupole_coupling_size_MHz": 161, "highest_NQR_line_MHz": 81.3}, "As2": {"Vzz_1e21_V_per_m2": -13.3, "asymmetry": 0.38, "Vzz_axis": "along b", "isotope": "75As", "quadrupole_coupling_size_MHz": 100, "highest_NQR_line_MHz": 51.4}}}, "structure": {"cell": {"a": 4.282, "b": 16.763, "c": 4.647}, "sites": [["Ca", "4c", 0, 0.1053, 0.25], ["Pd", "4c", 0, 0.3214, 0.25], ["As", "4c", 0, 0.4681, 0.25], ["As", "4c", 0, 0.7429, 0.25]], "relaxed_in": "r²SCAN", "starting_structure": "a guess, made by putting other elements into another crystal's structure, and relaxing or resizing it with learned potentials"}, "ground_state": {"method": "r²SCAN", "program": "dft", "energy_above_hull_meV_per_atom": 70, "magnetic_order": "none"}, "notes_on_the_results": {"notes": ["In 10²¹ V/m², Vzz comes out as +3.52 (asymmetry 0.53) at Pd. That isn't given as a value, since it's what is left of large parts that cancel, on which our codes have disagreed.", "By Löwdin's projections, As1's p orbital along the axis of Vzz holds 0.96 electrons, and the two across it 1.36 each on average; As2's p orbital along the axis of Vzz holds 1.36 electrons, and the two across it 1.12 each on average. These counts move charge from anions to cations, so they compare only between sites with like neighbours, and to about 0.03 electron. In our tests such counts followed large changes of a gradient, but not always those of about 10%.", "At Ca, a coarser mesh of k-points may change the gradient by up to a quarter, or by 0.04 × 10²¹ V/m² where it is small."]}, "run_times": {"this_property": ["r²SCAN single point with electric field gradients, 2 runs (8 atoms): 12 s (1,050 k-points) and 24 s (2,520 k-points) on 16 vCPUs (AMD EPYC).", "r²SCAN single point (8 atoms, 540 k-points): 36 s on 4 vCPUs (AMD EPYC).", "Together these used 12 vCPU-minutes."]}}